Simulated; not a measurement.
{"film": "CuAl2", "face": "θ-CuAl₂(001)", "precursor": "Cu(dmap)2", "co_reactants": ["Al(N(CH3)2)3", "H2"], "abbreviations": {"Hdmap": "1-dimethylamino-2-propanol, C5H13NO", "dmap": "1-dimethylamino-2-propoxide, C5H12NO"}, "about": "A calculated cycle of thermal atomic layer deposition (ALD), in growth on one face of the film itself, so it says nothing of nucleation on another material. Its values are calculated, and use a measurement only where they say so. The precursor and the process may never have been tried, and volatility wasn't calculated. * marks an adsorbed species, (g) a gas and (s) a solid. Formulas show which atoms are joined, and no multiple bonds.", "caveat": "In rev-vdW-DF2's tests of this slab with Cl, CO and an adatom, a finer k-mesh than the energies' moved an energy of adsorption by up to 0.07 eV (5.8%), a wider cell (where the site was the same) by 0.02 eV (1.8%), and more held layers by 0.10 eV (8.0%), where the percentages are of those energies' mean size. The film is taken to be this form of the crystal, though it may grow in another, or be amorphous.", "series": ["Thermal ALD on θ-CuAl₂(001) with Al(N(CH3)2)3 and then H2, in which the metal's precursor changes", "Thermal ALD on θ-CuAl₂(001) from Cu(dmap)2, in which the co-reactant changes", "Thermal ALD from Cu(dmap)2 and Al(N(CH3)2)3 and then H2, in which the film or its face changes"], "conditions": "Cu(dmap)2 at 10 Pa for 2 s, then Al(N(CH3)2)3 at 100 Pa for 10 s, then H2 at 100 Pa for 10 s, each followed by 5 s in vacuum. Single Al(N(CH3)2)3 units are in equilibrium with larger molecules, which are taken to land as such units with no barrier.", "method": {"slab": "The slab was cut from the crystal at rev-vdW-DF2's lattice (a = 6.044, c = 4.870 Å), and is 7.1 Å thick, with its lowest 55% of atoms held and Al outermost. In rev-vdW-DF2 it had the lowest surface energy of 29 endings of 9 low-index faces that aren't polar, each in its smallest cell, at chemical potentials midway between those of the film's equilibria with its two neighbouring solids.", "dft": "Plane-wave PAW DFT in our DFT code. Each adsorbed fragment and each step was calculated alone on a slab about 11 to 14 Å wide. Learned potentials proposed poses and paths, and rev-vdW-DF2 gave the structures and the adsorbates' harmonic vibrations. r²SCAN+rVV10, optB88-vdW and RPBE are single points on those. optB88-vdW is close kin to rev-vdW-DF2, so their agreement shows little. RPBE has no dispersion, and can leave a molecule unbound on those structures, which acts as a false barrier to its landing, so its kinetics means little for bulky precursors.", "network": "The steps were listed by rule: the loss of each ligand, the scissions of small fragments, chosen transfers of H and of ligands, and the ways to volatile products. A step outside that list may be faster. A metal complex or silane that any of our cycles doses is taken only in the pose in which it lands, even where a step makes it on the face. Some have a form that is lower by 0.2 to about 2 eV, so such a step can be far too slow. A larger ligand breaks down only by the one or two routes that a rough search with the learned potential PET-MAD found easiest, and takes H in one order. That choice matters: for one Ru precursor, adding other cycles' carbon fragments cut the growth 7 to 600 times, and the precursor's own deposition thousands of times. The co-reactant by itself runs on all this cycle's steps, which depend on the precursor's ligands, so its own deposit, and whether growth counts as self-limited, can differ greatly between cycles on one face.", "rates": "Harmonic transition-state theory, on the adsorbates' own modes less a saddle's lowest, with those under 50 cm⁻¹ raised to that, and ideal gases with their full entropy. There's no tunnelling, and equivalent paths count once. Diffusion and a molecule's landing in its adsorbed state are assumed to have no barrier. An atom joins or leaves a solid, with no barrier, as a bare adatom. On a flat face a lone one usually lies well above the solid, so the last ligand may leave more easily at a real step or island. A metal atom can also do so with one of the face's O, as at a kink, and in a further run with one halogen. Either can give etching, which may or may not be real. Where DFT's layers of a compound film's own elements, or of Al or Zn, gather into islands, atoms also pass straight between those and the solids, which can speed etching as well as growth, though a step's values are a lone adatom's. Other atoms first have to leave theirs.", "simulation": "Our own mean-field rate equations, with 15 sites a nm² and nothing fitted to measurements, ran from the clean face for up to 100 cycles. Residues can go on building up for thousands, so even a growth that isn't marked as still changing may later fall, or stop. By-products never return, one with a metal, Si or B but no C or H leaves no faster than its vapour pressure in that functional allows (where it isn't also a reactant, and the calculated solids and 100 Pa of O2 can make it up; RPBE's is often many powers of ten above the others', and can give false etching), and the face keeps its structure. In a cycle, residues stay on top and block the face, and a solid that their chemical potentials favour is only noted. The precursor was also run by itself, on the steps that all its cycles on this face share, and once more with its metal's carbides, nitrides, oxides and phosphides free to grow and one atomic layer of the film within reach. Any carbon of its own can also become graphite, with no barrier, in a third such run, and in no other. In those three its own O, and its N except on a nitride, are crowded as its other fragments are. No other solid has a surface of its own, so the model can miss the growth of an oxide that ends a real window. The cycles ended sooner only where they repeated exactly, or were very slow to integrate. Any others are marked as still changing if their deposit varied by over 5% plus 0.005 atoms a nm² in the last 30, unless they swing. A swing's mean can depend on the time steps. The metal and each calculated compound of the film's two elements can grow, with no barrier to nucleation or to mixing, though a bare metal atom reaches a compound only through its pure solid, and one atomic layer of the earlier film can react in each cycle, or in the whole of a reactant's run by itself. Many windows rest on that depth. Bare foreign adatoms that are under 1e-20 a site name no solid, unless the face also holds islands of them, or bare carbon chains.", "crowding": "A fragment's binding weakens as in DFT's layers of it, or of one with the same two or more atoms other than H, and steeply beyond the densest, which a small cell can make too sharp for a large ligand. Any other, and NH3, is raised by the layer's spreading pressure times its van der Waals footprint, and if it's volatile by at most its binding. Any attraction in DFT's layers is left out, unless single atoms gather into islands. A gas with a calculated vapour pressure counts as volatile above 1e-4 Pa, a sharp switch that can itself start or stop the growth. Only this cycle's own layers lend their curves, so another cycle on this face may crowd the same fragment differently. A molecule that may lie on top of the layer takes almost no room, so one that evaporates slowly can pile up past a layer. A metal complex's saddle is raised as its reactants are, and any other by the mean of its two sides. There are no hydrogen bonds between unlike species, so NH3 and H2O are hindered too much. In 5678 of our rev-vdW-DF2 calculations of a fragment or a saddle in a layer of another, made after this rule was chosen, the mean rise was 0.52 eV, and 0.80 eV by this rule, whose mean error was 0.50 eV (77% of the rises' mean size). 40% of those layers were of O, CO, Cl or F, and 75% on pure metals. A full layer can jam, since a step's products need their whole size in it, which can give a false lack of growth. Growth can be very sensitive to those sizes: making one residue 7% smaller cut one cycle's a hundredfold, and giving fragments that differ only in H their own sizes, in place of one, moved some onsets by over 200 K, in several functionals alike. The model also assumes that H crowds only H, that bare metal atoms crowd only each other, that a co-reactant's own O, N, halogen, Si, B, Al or Zn species crowd only each other (but for O beside a halide or oxide precursor), and that all the rest crowd each other. In DFT's layers those groups do crowd each other. The assumption stands in for a real layer's defects and for reactions on top of it, so the groups' amounts can add up to more than a real face holds. One further run has a single group. Where a layer was calculated in two cells, and its lone fragment binds more strongly in the wider one than in the narrower, that gain is left out, as is any smaller repulsion."}, "checks_against_measurements": ["This model missed our pass mark against published processes (70% of each outcome right, and temperatures within 50 K, better than guessing their median and 75% in order). So did an earlier version, whose cases guided its changes. It ran at its own doses, on flat faces, and is fitted to no case, but wasn't built blind to any. Growth counted, self-limited or not, at any temperature that the paper tried, unless one foreign solid stayed favoured. The figures are rev-vdW-DF2's. Its new cases are too few for a pass. Of 6 processes that grew the metal, it grew it in 3, but all of those are just old cases with one more dose. In 6 that grew an oxide or a nitride, it grew no metal, but nothing else either. For 7 precursors, its temperatures of decomposition were a mean 219 K from the published ones (42% of the absolute temperature; +162 K with its sign), or 120 K (23%; +40 K) if their carbon can become graphite, against 85 K for guessing their median. Many of the published ones are only upper bounds, and one is disputed. On the old cases, which are no test of the changes, it grew the metal in 19 of the 24 that did (RPBE in 4, and rev-vdW-DF2 in 2 if every adsorbate crowds every other), and wrongly in 3 of the 11 that didn't. It was off by 78 K (16%; +58 K) in 18 lowest reported temperatures of growth, against 47 K for guessing, and by 267 K (50%; +255 K) in 8 of decomposition, or 126 K (24%; +37 K) with graphite, against 86 K. Temperatures outside 50 to 650 °C count as those ends, and without graphite 9 of the 15 precursors didn't decompose below 650 °C. Most of the processes that grew the metal burn the ligands of Ru, Rh or Ir, and none confirms the model's growth from a chloride, or of a silicide or an aluminide.", "Against the tabulated enthalpies of 26 whole reactions of 12 precursors (halides, carbonyls and RuO₄), for each molecule of precursor, the mean absolute error was 1.57 eV (47% of the mean size) in rev-vdW-DF2, 1.59 (47%) in r²SCAN+rVV10, 1.94 (57%) in optB88-vdW and 1.76 (52%) in RPBE. Every one was too far uphill in every method, so the methods' spread doesn't show this error. VASP repeated three of them in all but RPBE, and was a further 0.05 to 0.36 eV uphill (2% to 13% of the error). In rev-vdW-DF2, 93 differences between them of over 0.3 eV (5.1 on average) were 15% off, and 95% had the right sign. So rev-vdW-DF2 missed our pass mark (0.5 eV and 15%). For 3 that burn two precursors' ligands, the mean absolute error was 5.53 eV (8.9% of the mean size) in rev-vdW-DF2, 4.46 (7.1%) in r²SCAN+rVV10, 5.67 (9.1%) in optB88-vdW and 4.88 (7.8%) in RPBE. So rev-vdW-DF2 missed our pass mark (the same).", "Against 15 barriers of small molecules on Ru, Rh, Ir and NiAl, derived from measurements (three are those of functionals that match molecular beams, one of them RPBE), the mean absolute error was 0.41 eV (46% of the mean size) in rev-vdW-DF2, 0.50 (55%) in r²SCAN+rVV10, 0.35 (39%) in optB88-vdW and 0.16 (18%) in RPBE. On average rev-vdW-DF2 put the 7 from the gas 0.56 eV (77%) too low, the 5 splittings on the surface 0.29 eV (31%) too low and the 3 recombinations 0.28 eV (22%) too high. In rev-vdW-DF2, 29 differences between them of over 0.2 eV (0.87 on average) were 58% off, and 86% had the right sign. So rev-vdW-DF2 missed our pass mark (0.2 eV and 25%, with differences under 50% off and 85% right in sign). RPBE met it. Trends between faces are barely tested. No measured case had a halogen, a precursor or a large ligand, or was on Mo or a silicide.", "Against 9 binding energies of H, O and small molecules on Ru, Rh and Ir, derived from measurements, the mean absolute error was 0.33 eV (29% of the mean size) in rev-vdW-DF2, 0.49 (43%) in r²SCAN+rVV10, 0.33 (29%) in optB88-vdW and 0.29 (25%) in RPBE. In rev-vdW-DF2, all of them were too strong. RPBE's error is mostly that of NH₃ and two alkanes, which it binds too weakly or not at all. In rev-vdW-DF2, 7 differences between them of over 0.2 eV (0.61 on average) were 25% off, and 100% had the right sign. So rev-vdW-DF2 missed our pass mark (0.2 eV and 25%, with differences under 50% off and 85% right in sign). Trends between faces are barely tested. No measured case had a halogen, a precursor or a large ligand, or was on Mo or a compound."], "this_network": {"fragments": 94, "steps": {"with a saddle": 149, "dropped, since a fragment of theirs falls apart by itself": 1}, "layers": 20}, "how_steps_are_given": "Each functional's list is the reaction energy and the barrier (electronic, in eV), and log10 of the rate constant per second at 200, 300 and 400 °C. All are for the bare face, and count from reactants that lie apart, so crowding changes them. A rate is the constant times each reactant's coverage, and a landing's is for one site at its dose's pressure. The bonds and the prefactor are rev-vdW-DF2's, and the prefactor goes with the electronic barrier at 300 °C. The lists of fastest steps rank only scissions, chosen transfers and desorption, and not additions or most other reverse steps, which may be faster.", "cycle": {"simulation": "rev-vdW-DF2's at 125 °C", "outcome": "self-limited growth, off the film's composition, with solid C favoured", "its last cycle's balance for each Cu atom, to two figures, without traces but with side reactions, which an endless supply of gas can make huge": "Cu(dmap)2(g) + 0.98 H2(g) → Cu(s) + 2 Hdmap(g)", "route": "One closed route along that cycle's net flows, for one unit of Cu. Others run beside it, so its net reaction needn't be the balance. On balance this route takes up no Al(N(CH3)2)3.", "net": {"reaction": "Cu(dmap)2(g) + H2(g) → Cu(s) + 2 Hdmap(g)", "electronic energy, and free energy at 200, 300 and 400 °C with each gas at 1 bar, in eV": {"rev-vdW-DF2": [-1.51, -1.64, -1.71, -1.77], "r²SCAN+rVV10": [-1.37, -1.5, -1.57, -1.63], "optB88-vdW": [-1.33, -1.46, -1.53, -1.59], "RPBE": [-1.83, -1.96, -2.03, -2.09]}, "agreement": "The functionals agree on the sign at 300 °C, where they differ by up to 0.50 eV, or 29% of its mean size.", "by_other_methods": {"about": "Enthalpy at 298 K, partly from measurement. The gases and the solid's free atoms are in each method, in Gaussians, with rev-vdW-DF2's vibrations. The atoms condense by their elements' measured enthalpies of sublimation (CRC Handbook, 2000), and a compound forms from its elements in rev-vdW-DF2. It has no spin–orbit coupling, whose lowering of a heavy atom would put deposition further downhill. No rate or simulation uses it. Against the tabulated enthalpies of 12 reductions of gaseous halides and oxides by H₂, the mean absolute error was 0.46 eV (20% of the mean size) in ωB97M-V, 0.55 (23%) in ωB97M(2) and 0.35 (15%) in CCSD(T). So ωB97M-V missed our pass mark (0.5 eV and 15%). On the 26 reactions by which the slabs' methods were checked, the mean absolute error was 0.72 eV (21% of the mean size) in ωB97M-V, 0.85 (25%) in ωB97M(2) and 0.32 (9.4%) in CCSD(T). On the 3 that burn ligands, the mean absolute error was 1.68 eV (2.7% of the mean size) in ωB97M-V, 1.68 (2.7%) in ωB97M(2) and 0.32 (2.1%) in CCSD(T) (on the 1 that gave a value). No scored case had Rh or Ir.", "enthalpy_at_25_°C_eV": {"ωB97M-V": -1.23, "ωB97M(2)": -1.18}}}, "doses": [{"dose": "Cu(dmap)2", "sum": "Cu(dmap)2(g) → Cu(s) + 2 dmap*", "steps": [{"step": "Cu(dmap)2(g) → Cu(dmap)2*", "rev-vdW-DF2": [-4.84, 0.0, 3.7, 3.7, 3.6], "r²SCAN+rVV10": [-5.05, 0.0, 3.7, 3.7, 3.6], "optB88-vdW": [-5.02, 0.0, 3.7, 3.7, 3.6], "RPBE": [-2.65, 0.0, 3.7, 3.7, 3.6]}, {"step": "Cu(dmap)2* → Cu(dmap)* + dmap*", "rev-vdW-DF2": [-0.98, 0.18, 10.7, 11.0, 11.2], "r²SCAN+rVV10": [-1.18, 0.24, 10.1, 10.5, 10.8], "optB88-vdW": [-0.94, 0.15, 11.0, 11.3, 11.5], "RPBE": [-1.08, 0.06, 12.0, 12.1, 12.2], "bonds_at_the_saddle": "Cu–O 3.23 Å", "log10_prefactor": 12.6}, {"step": "Cu(dmap)* → Cu* + dmap*", "rev-vdW-DF2": [-0.16, 0.44, 8.3, 9.0, 9.6], "r²SCAN+rVV10": [-0.23, 0.41, 8.6, 9.3, 9.8], "optB88-vdW": [-0.22, 0.37, 9.0, 9.6, 10.1], "RPBE": [-0.05, 0.42, 8.4, 9.2, 9.7], "bonds_at_the_saddle": "Cu–N 3.15 Å", "log10_prefactor": 12.9}, {"step": "Cu* → Cu(s)", "reaction_energy_eV": {"rev-vdW-DF2": -0.4, "r²SCAN+rVV10": -0.4, "optB88-vdW": -0.36, "RPBE": -0.32}}]}, {"dose": "H2", "sum": "2 dmap* + H2(g) → 2 Hdmap(g)", "steps": [{"step": "H2(g) → H2*", "rev-vdW-DF2": [-0.05, 0.0, 5.8, 5.7, 5.7], "r²SCAN+rVV10": [-0.05, 0.0, 5.8, 5.7, 5.7], "optB88-vdW": [-0.06, 0.0, 5.8, 5.7, 5.7], "RPBE": [0.01, 0.01, 5.8, 5.7, 5.7]}, {"step": "H2* → 2 H*", "rev-vdW-DF2": [-0.13, 0.63, 3.9, 4.9, 5.5], "r²SCAN+rVV10": [-0.1, 0.56, 4.7, 5.5, 6.0], "optB88-vdW": [-0.22, 0.68, 3.5, 4.5, 5.2], "RPBE": [-0.07, 0.73, 2.8, 4.0, 4.7], "bonds_at_the_saddle": "H–H 1.10 Å", "log10_prefactor": 10.4}, {"step": "dmap* + H* → Hdmap*", "times": "2", "rev-vdW-DF2": [1.27, 1.5, -2.8, -0.1, 1.8], "r²SCAN+rVV10": [1.42, 1.68, -4.7, -1.6, 0.5], "optB88-vdW": [1.41, 1.63, -4.2, -1.2, 0.9], "RPBE": [1.08, 1.38, -1.5, 1.0, 2.7], "bonds_at_the_saddle": "O–H 1.31 Å", "log10_prefactor": 13.1}, {"step": "Hdmap* → Hdmap(g)", "times": "2", "rev-vdW-DF2": [1.26, 1.26, 6.0, 8.2, 9.7], "r²SCAN+rVV10": [1.4, 1.4, 4.5, 6.9, 8.6], "optB88-vdW": [1.34, 1.34, 5.1, 7.4, 9.1], "RPBE": [0.09, 0.09, 13.0, 13.1, 13.1], "log10_prefactor": 19.2}]}]}, "competing_reactions": {"fastest_steps_of_each_reactant_and_ligand": {"Cu(dmap)2*": [{"step": "Cu(dmap)2* → Cu(dmap)* + dmap*", "values": "as above"}, {"step": "Cu(dmap)2* → Cu(CH3N(CH3)CH2C(CH3)O)(dmap)* + H*", "rev-vdW-DF2": [0.27, 1.51, 0.1, 2.6, 4.3], "r²SCAN+rVV10": [0.46, 1.81, -3.1, -0.1, 2.0], "optB88-vdW": [0.16, 1.43, 0.9, 3.2, 4.9], "RPBE": [0.36, 1.34, 1.8, 4.0, 5.5], "bonds_at_the_saddle": "C–H 1.97 Å", "log10_prefactor": 15.8}, {"step": "Cu(dmap)2* + H* → Cu(dmap)* + Hdmap*", "rev-vdW-DF2": [0.29, -0.3, 2.1, 3.7], "r²SCAN+rVV10": [0.24, 1.25, 0.0, 2.3, 3.9], "optB88-vdW": [0.46, 1.43, -1.9, 0.7, 2.6], "RPBE": [0.0, 1.27, -0.1, 2.2, 3.8], "bonds_at_the_saddle": "Cu–O 2.75 Å, O–H 1.23 Å", "log10_prefactor": 13.3}, {"step": "Cu(dmap)2* → Cu(dmap)2(g)", "rev-vdW-DF2": [4.84, 4.84, -31.0, -22.2, -16.0], "r²SCAN+rVV10": [5.05, 5.05, -33.2, -24.0, -17.6], "optB88-vdW": [5.02, 5.02, -32.8, -23.7, -17.3], "RPBE": [2.65, 2.65, -7.6, -2.9, 0.4], "log10_prefactor": 20.4}], "Al(N(CH3)2)3*": [{"step": "Al(N(CH3)2)3* → Al(N(CH3)2)2* + N(CH3)2*", "rev-vdW-DF2": [0.05, 0.87, 4.4, 6.0, 7.1], "r²SCAN+rVV10": [0.07, 1.09, 2.0, 4.0, 5.4], "optB88-vdW": [0.06, 0.84, 4.7, 6.2, 7.3], "RPBE": [0.04, 0.59, 7.3, 8.4, 9.1], "bonds_at_the_saddle": "Al–N 3.19 Å", "log10_prefactor": 13.6}, {"step": "Al(N(CH3)2)3* → Al(N(CH3)2)3(g)", "rev-vdW-DF2": [2.69, 2.69, -8.6, -3.8, -0.4], "r²SCAN+rVV10": [2.92, 2.92, -11.1, -5.8, -2.2], "optB88-vdW": [2.8, 2.8, -9.8, -4.7, -1.2], "RPBE": [1.07, 1.07, 8.6, 10.4, 11.7], "log10_prefactor": 19.8}], "H2*": [{"step": "H2* → H2(g)", "rev-vdW-DF2": [0.05, 0.05, 11.3, 11.2, 11.2], "r²SCAN+rVV10": [0.05, 0.05, 11.3, 11.3, 11.2], "optB88-vdW": [0.06, 0.06, 11.2, 11.1, 11.1], "RPBE": [-0.01, 0.0, 12.0, 11.8, 11.6], "log10_prefactor": 11.7}, {"step": "H2* → 2 H*", "values": "as above"}], "dmap*": [{"step": "dmap* → CH3CHCH2N(CH3)CH3* + O*", "rev-vdW-DF2": [-1.3, 1.02, 3.7, 5.5, 6.7], "r²SCAN+rVV10": [-1.19, 1.15, 2.4, 4.4, 5.8], "optB88-vdW": [-1.41, 0.94, 4.5, 6.2, 7.3], "RPBE": [-1.37, 1.02, 3.8, 5.5, 6.8], "bonds_at_the_saddle": "C–O 2.05 Å", "log10_prefactor": 14.4}, {"step": "dmap* → CH3N(CH3)CH2CH(CH2)O* + H*", "rev-vdW-DF2": [0.26, 1.63, -2.4, 0.3, 2.2], "r²SCAN+rVV10": [0.37, 1.64, -2.5, 0.2, 2.1], "optB88-vdW": [0.15, 1.68, -2.9, -0.1, 1.9], "RPBE": [0.32, 1.72, -3.4, -0.5, 1.5], "bonds_at_the_saddle": "C–H 1.62 Å", "log10_prefactor": 14.6}, {"step": "dmap* → CH3N(CH3)CH2C(CH3)O* + H*", "rev-vdW-DF2": [0.34, 1.79, -4.1, -1.1, 1.0], "r²SCAN+rVV10": [0.48, 1.96, -5.9, -2.6, -0.2], "optB88-vdW": [0.25, 1.78, -4.0, -1.0, 1.1], "RPBE": [0.44, 1.78, -4.0, -1.0, 1.1], "bonds_at_the_saddle": "C–H 2.15 Å", "log10_prefactor": 14.6}], "N(CH3)2*": [{"step": "N(CH3)2* → CH3NCH2* + H*", "rev-vdW-DF2": [-0.22, 0.96, 4.2, 5.8, 6.9], "r²SCAN+rVV10": [-0.14, 1.19, 1.7, 3.7, 5.1], "optB88-vdW": [-0.31, 0.91, 4.7, 6.2, 7.3], "RPBE": [-0.16, 0.89, 5.0, 6.4, 7.4], "bonds_at_the_saddle": "C–H 1.99 Å", "log10_prefactor": 14.2}]}, "the_precursor_alone": {"about": "One dose and purge of the precursor on the clean face at 400 °C, in rev-vdW-DF2's simulation.", "gases_given_off_less_taken_up_per_nm2": {"Cu(dmap)2(g)": -9.0, "CH3CHCH2(g)": 9.0, "CH3NCH2(g)": 8.7, "H2(g)": 6.9, "CH3CHCHN(CH3)CH3(g)": 4.6, "Hdmap(g)": 1.0, "CH3N(CH3)CH2CHCH2(g)": 0.54}, "left_on_each_nm2": {"O*": 14, "Al(dmap)*": 2.5, "Al*": 0.58, "Cu*": 0.22, "N*": 0.07}, "one_of_its_routes": "11/7 CuAl2(s) + Cu(dmap)2(g) → 2/7 Cu9Al4(s) + 2 Al(dmap)*", "steps": [{"step": "Cu(dmap)2(g) → Cu(dmap)2*", "values": "as above"}, {"step": "Cu(dmap)2* → Cu(dmap)* + dmap*", "values": "as above"}, {"step": "Cu(dmap)* → Cu* + dmap*", "values": "as above"}, {"step": "Cu* → Cu(s)", "values": "as above"}, {"step": "9/14 CuAl2(s) → 1/14 Cu9Al4(s) + Al*", "times": "1.062", "reaction_energy_eV": {"rev-vdW-DF2": 0.19, "r²SCAN+rVV10": 0.25, "optB88-vdW": 0.14, "RPBE": 0.15}}, {"step": "Al* + dmap* → Al(dmap)*", "times": "2", "note": "Its top is the highest of several saddles.", "rev-vdW-DF2": [0.23, -0.7, 1.7, 3.4], "r²SCAN+rVV10": [0.33, 1.41, -2.1, 0.5, 2.4], "optB88-vdW": [0.24, 1.3, -0.9, 1.5, 3.2], "RPBE": [0.02, 1.14, 0.8, 2.9, 4.4], "bonds_at_the_saddle": "Al–N 2.15 Å", "log10_prefactor": 12.9}, {"step": "9/4 Cu(s) + Al* → 1/4 Cu9Al4(s)", "times": "4/9", "reaction_energy_eV": {"rev-vdW-DF2": -0.75, "r²SCAN+rVV10": -0.91, "optB88-vdW": -0.67, "RPBE": -0.72}}, {"step": "2 CuAl2(s) → Cu2Al3(s) + Al*", "times": "4/9", "reaction_energy_eV": {"rev-vdW-DF2": 0.22, "r²SCAN+rVV10": 0.17, "optB88-vdW": 0.11, "RPBE": 0.2}}, {"step": "9/19 Cu2Al3(s) → 2/19 Cu9Al4(s) + Al*", "times": "0.9383", "reaction_energy_eV": {"rev-vdW-DF2": 0.17, "r²SCAN+rVV10": 0.29, "optB88-vdW": 0.15, "RPBE": 0.12}}]}, "by_thermodynamics": {"about": "Each reactant's most favourable overall reaction by itself or with the film, whatever its rate, among the calculated solids and this network's gases, by rev-vdW-DF2's free energy at 300 °C.", "Cu(dmap)2": {"reaction": "53/3 CuAl2(s) + Cu(dmap)2(g) → 2/3 Al2O3(s) + 10/3 Al4C3(s) + 56/3 CuAl(s) + 2 AlN(s) + 12 H2(g)", "electronic energy, and free energy at 200, 300 and 400 °C with each gas at 1 bar, in eV": {"rev-vdW-DF2": [-14.65, -22.4, -23.42, -24.47], "r²SCAN+rVV10": [-16.7, -24.45, -25.47, -26.52], "optB88-vdW": [-17.44, -25.18, -26.21, -27.25], "RPBE": [-9.52, -17.27, -18.29, -19.34]}, "agreement": "The functionals agree on the sign at 300 °C, where they differ by up to 7.92 eV, or 34% of its mean size."}, "Al(N(CH3)2)3": {"reaction": "20 CuAl2(s) + [Al(N(CH3)2)3]2(g) → 4 Al4C3(s) + 20 CuAl(s) + 6 AlN(s) + 18 H2(g)", "electronic energy, and free energy at 200, 300 and 400 °C with each gas at 1 bar, in eV": {"rev-vdW-DF2": [-13.67, -25.61, -27.24, -28.9], "r²SCAN+rVV10": [-15.95, -27.9, -29.53, -31.19], "optB88-vdW": [-16.88, -28.82, -30.45, -32.11], "RPBE": [-7.73, -19.67, -21.3, -22.96]}, "agreement": "The functionals agree on the sign at 300 °C, where they differ by up to 9.15 eV, or 34% of its mean size."}, "H2": "none"}, "decomposition_in_the_gas": {"method": "Single points in Gaussian bases in our DFT code, on PBE0-D3(BJ) structures, for the single steps that a search with the learned potential OrbMol-v2 found likeliest. Saddles have transition-state theory's rates, and bonds that break without one a ceiling, from rejoining at every collision. The rates are for 10 Pa of the vapour in 100 Pa of N2, and are forward ones alone, so less is lost where the products rejoin. Surfaces, chains and routes of several steps aren't counted, and can be far faster. Against 5 measured rates of silanes' and aluminium alkyls' eliminations at high pressure, the rates were off by a mean factor of 18.1 in ωB97M-V, 19.8 in PBE0-D3(BJ) and 86.0 in r²SCAN-D4. As free-energy barriers, in ωB97M-V, 8 differences between them of over 0.2 eV (0.68 on average) were 29% off, and 100% had the right sign. So ωB97M-V missed our pass mark (tenfold, with differences under 50% off and 85% right in sign). No transition metal's rate was checked, nor the slowing at low pressure. These rates aren't in the simulation.", "Cu(dmap)2": {"fastest_at_400_°C": "Cu(dmap)2 → CuH(dmap) + CH3N(CH3)CH2C(CH3)O", "log10 of the calculated channels' forward rate per second at 200, 300 and 400 °C": {"ωB97M-V": [-3.4, -0.4, 1.7], "PBE0-D3(BJ)": [-2.5, 0.4, 2.4], "r²SCAN-D4": [-1.3, 1.3, 3.2], "ωB97M(2)": [-3.2, -0.2, 1.9]}}, "Al(N(CH3)2)3": {"fastest_at_400_°C": "Al(N(CH3)2)3 → AlH(N(CH3)2)2 + CH3NCH2", "doubts": ["These are the rates of the route through single Al(N(CH3)2)3 alone, and neither the vapour's rate nor a ceiling on it: at 300 °C it's mostly oligomers, which may decompose far faster by themselves.", "Some of these results are doubtful; see the notes after them."], "log10 of the calculated channels' forward rate per second at 200, 300 and 400 °C": {"ωB97M-V": [-10.5, -5.0, -1.2], "PBE0-D3(BJ)": [-9.6, -4.3, -0.5], "r²SCAN-D4": [-8.3, -3.2, 0.4], "ωB97M(2)": [-10.5, -5.0, -1.2], "CCSD(T)": [-10.8, -5.3, -1.4]}, "notes_on_the_results": {"doubts": ["The splitting of Al2(N(CH3)2)6 isn't counted as decomposition. In ωB97M-V, under 0.1% of the formula units in 10 Pa are single Al(N(CH3)2)3 at 100 °C, and 16.8% at 400 °C. The total lacks their reactions with each other, and the oligomers' own channels."]}}, "H2": {"fastest_at_400_°C": "H2 → 2 H", "log10 of a ceiling on the calculated channels' forward rate per second at 200, 300 and 400 °C": {"ωB97M-V": [-39.8, -31.6, -25.8], "PBE0-D3(BJ)": [-38.0, -30.1, -24.5], "r²SCAN-D4": [-39.4, -31.3, -25.6], "ωB97M(2)": [-39.8, -31.6, -25.8], "CCSD(T)": [-40.2, -31.9, -26.1]}}}}, "simulated_growth": {"about": "Simulated every 25 °C. Growth is the metal's atoms a nm² in the last cycle, and counts from 0.15. It's unlimited, as in chemical vapour deposition, if it's over 30 or if a dose of the precursor by itself still deposits over a quarter as much after 200 to 1,900 s of it, on the shared steps, which lack any traps or routes that this cycle's add. That deposit may then still be changing, by tenfold or more. What one reactant deposits otherwise is named at about that share, and etching is a net loss of the metal. Such rates assume an endless supply of gas. Self-limited growth needn't be saturated, since the cycle may clear the residues that stop a reactant by itself. A window is where growth is self-limited, the metal's share of the deposit is within 9 at.% of the film's, the precursor doesn't go on depositing with its residues, and no foreign solid is named. One is named only if it's favoured at the end of every dose (in unlimited growth, of the precursor's), among the elements and the incomplete set of compounds, nearly all binary, that were calculated. The face also has to hold over one atom a nm² of each of its foreign elements, even if only in whole ligands, so a solid may be favoured within a window too. Of several, the one that gains most for each of its atoms is named, though another may be more stable. All four functionals put every checked deposition from a halide, a carbonyl or RuO4 too far uphill, by about half of its enthalpy's mean size, so a lack of growth, or etching, may be false even where they agree.", "doubt": "As the precursor lands, a ligand already lets go of much of its hold on the metal, so its binding includes that, and its first barriers aren't those of the whole molecule. Whether a search finds such a form is partly chance, and can make similar precursors' binding differ by over 2 eV. The precursor's carbon has no sink in the model's main runs, so any that stays shuts the face, and limits the growth by assumption. A lack of deposition by the precursor alone, or a window's upper end, is therefore no sign that it's stable. In the other limit, if its carbon can also become graphite with no barrier, which may be too easy, the precursor alone still stops up to 650 °C in rev-vdW-DF2. Other residues, or fragments that don't reach bare C, can still shut the face, so that is no sign of stability either. At 200 °C in RPBE the cycles don't settle, but swing, and their mean is given. Such swings need the model's uniform layer, and may not be real. Near or below the simulated amounts of Cu*, dmap* and O*, DFT's layers rebuild the face or react, so their saturation is unsure, and a real face may go on reacting.", "rev-vdW-DF2": {"outcomes": {"50 to 75 °C": "no growth of CuAl2, with solid Al2O3 favoured", "100 °C": "no growth of CuAl2, with solid C favoured", "125 °C": "self-limited growth, off the film's composition, with solid C favoured", "150 °C": "no growth of CuAl2, with solid C favoured; the co-reactant by itself, from the clean face, goes on depositing its own metal", "175 to 325 °C": "no growth of CuAl2, with solid C favoured", "350 to 400 °C": "no growth of CuAl2, with solid Al2O3 favoured", "425 to 550 °C": "self-limited growth, off the film's composition, with solid Al2O3 favoured", "575 to 600 °C": "growth, off the film's composition, with solid Al2O3 favoured; the co-reactant by itself, from the clean face, goes on depositing its own metal", "625 °C": "growth, with solid Al2O3 favoured; the co-reactant by itself, from the clean face, goes on depositing its own metal", "650 °C": "no growth of CuAl2, with solid Al2O3 favoured; the co-reactant by itself, from the clean face, goes on depositing its own metal"}, "°C": [100, 150, 200, 250, 300, 350, 400], "Cu in a cycle": [0.013, 0.02, 0.036, 0.047, 0.017, 0.032, 0.14], "Al in a cycle": [0, 0, 0, 0, 0, 0, 0], "Cu from the precursor alone, with no sink for its carbon": [0, 0.007, 0.014, 0, 0, 0, 0], "Cu from the precursor alone, if its residues can form solids, and its carbon graphite, with no barrier": [0, 0.007, 0.014, 0, 0, 0, 0], "atoms from Al(N(CH3)2)3 alone, in one dose after a long exposure of the clean face": [0.0065, 0.3, -0.0098, 0, 0, 0, 0], "still_changing_in_the_last_cycle": "75 to 100, 250 and 650 °C", "earlier_cycles_that_did_grow_where_the_last_doesn't,_if_ten_or_more": {"150 °C": 31, "175 °C": 26, "200 °C": 20, "225 °C": 25, "250 °C": 22, "275 °C": 22, "300 °C": 26, "325 °C": 15, "350 °C": 10, "375 °C": 10, "400 °C": 17}, "C left in broken ligands by its first dose": [0, 5.3, 3.6, 0, 0, 0.0098, 0.013], "at_100_°C_where_the_cycles_give_no_growth": {"left_on_each_nm2": {"O*": 5.4, "Cu*": 5.3, "dmap*": 2.2, "Al(dmap)*": 1.5}, "most_limiting_step": "None was confirmed. Making Cu(dmap)* → Cu* + dmap* ten times faster both ways raises the growth a few cycles later from 0.024 to 0.87, the most of 3 tried that pile up no residue, but that gain fades. Over the last 20 of 200 more cycles the mean growth is 0.088 with that haste, and 0.12 without. No other step was followed so long."}}, "r²SCAN+rVV10": {"outcomes": {"50 °C": "no growth of CuAl2, with solid Al2O3 favoured", "75 to 100 °C": "no growth of CuAl2", "125 to 175 °C": "no growth of CuAl2, with solid C favoured", "200 °C": "no growth of CuAl2, with solid C favoured; the co-reactant by itself, from the clean face, goes on depositing its own metal", "225 to 400 °C": "no growth of CuAl2, with solid C favoured", "425 to 625 °C": "no growth of CuAl2, with solid Al2O3 favoured", "650 °C": "growth, off the film's composition, with solid Al2O3 favoured; the co-reactant by itself, from the clean face, goes on depositing its own metal"}, "°C": [100, 150, 200, 250, 300, 350, 400], "Cu in a cycle": [0, 0.011, 0.027, 0, 0, 0, 0.01], "Al in a cycle": [0, 0, 0, 0, 0, 0, 0], "Cu from the precursor alone, with no sink for its carbon": [0, 0.0062, 0.023, 0, 0, 0, 0], "Cu from the precursor alone, if its residues can form solids, and its carbon graphite, with no barrier": [0, 0.0062, 0.023, 0, 0, 0, 0], "atoms from Al(N(CH3)2)3 alone, in one dose after a long exposure of the clean face": [0, 0.0071, 0.6, 0, 0, 0, 0], "still_changing_in_the_last_cycle": "200 to 225, 475 to 525 and 625 °C", "earlier_cycles_that_did_grow_where_the_last_doesn't,_if_ten_or_more": {"75 °C": 24, "100 °C": 10, "200 °C": 15, "225 °C": 22, "250 °C": 24}, "C left in broken ligands by its first dose": [0, 1.6, 5.6, 3.5, 0, 0, 0], "at_400_°C_where_the_cycles_give_no_growth": {"left_on_each_nm2": {"O*": 16, "Cu*": 3.1, "Al(N(CH3)2)3*": 0.24, "N*": 0.15}}}, "optB88-vdW": {"°C": [100, 150, 200, 250, 300, 350, 400], "Cu in a cycle": [-0.018, 0.096, 0.015, 0, 0.037, 0.085, 0.052], "Al in a cycle": [-0.045, 0, 0, 0, 0, 0, -0.02], "Cu from the precursor alone, with no sink for its carbon": [0, 0.025, 0.01, 0, 0, 0, 0], "Cu from the precursor alone, if its residues can form solids, and its carbon graphite, with no barrier": [0, 0.025, 0.01, 0, 0, 0, 0], "still_changing_in_the_last_cycle": "75 to 175, 375, 475 and 550 to 575 °C", "earlier_cycles_that_did_grow_where_the_last_doesn't,_if_ten_or_more": {"150 °C": 21, "175 °C": 13, "200 °C": 13, "225 °C": 17, "250 °C": 13}, "C left in broken ligands by its first dose": [0, 0, 3.3, 0, 0, 0.044, 0.02], "at_400_°C_where_the_cycles_give_no_growth": {"left_on_each_nm2": {"O*": 16, "Cu*": 9.1, "N*": 1.4}}}, "RPBE": {"outcomes": {"50 to 550 °C": "no growth of CuAl2, with solid Al2O3 favoured", "575 to 650 °C": "no growth of CuAl2, with solid Al2O3 favoured; the co-reactant by itself, from the clean face, goes on depositing its own metal"}, "°C": [100, 150, 200, 250, 300, 350, 400], "Cu in a cycle": [0, 0.013, -0.017, 0.018, 0, -0.0064, 0], "Al in a cycle": [0, -0.0094, -0.059, -0.013, -0.0073, -0.014, 0], "Cu from the precursor alone, with no sink for its carbon": [0, 0, 0, 0, 0, 0, 0], "Cu from the precursor alone, if its residues can form solids, and its carbon graphite, with no barrier": [0, 0, 0, 0, 0, 0, 0], "still_changing_in_the_last_cycle": "50, 125 to 175, 225 to 275, 375 to 500 and 550 to 625 °C", "earlier_cycles_that_did_grow_where_the_last_doesn't,_if_ten_or_more": {"275 °C": 25}, "where_the_layer_swings_from_cycle_to_cycle_so_that_the_last_ones'_mean_is_given": "200 °C", "C left in broken ligands by its first dose": [0, 0, 0, 0, 0, 0, 0.0075], "at_400_°C_where_the_cycles_give_no_growth": {"left_on_each_nm2": {"Cu*": 11, "O*": 11}, "most_limiting_step": "None was confirmed. Making Cu(dmap)2* → Cu(dmap)* + dmap* ten times faster both ways raises the growth a few cycles later from 0.0029 to 0.0077, the most of 14 tried that pile up no residue, but that gain fades. Over the last 20 of 200 more cycles the mean growth is 0.00015 with that haste, and 0.00034 without. No other step was followed so long."}}, "rev-vdW-DF2, if every adsorbate crowds every other": {"50 to 175 °C": "no growth of CuAl2, with solid Al2O3 favoured", "200 °C": "no growth of CuAl2, with solid AlN favoured", "225 to 300 °C": "no growth of CuAl2, with solid Al2O3 favoured", "325 °C": "no growth of CuAl2, with solid Al2O3 favoured; the co-reactant by itself, from the clean face, goes on depositing its own metal", "350 to 475 °C": "no growth of CuAl2, with solid Al2O3 favoured", "500 to 575 °C": "no growth of CuAl2, with solid AlN favoured", "600 to 650 °C": "no growth of CuAl2, with solid AlN favoured; the co-reactant by itself, from the clean face, goes on depositing its own metal"}}, "one_simulated_cycle": {"about": "Cycle 100 of rev-vdW-DF2's simulation at 125 °C, on each nm². Only the largest amounts are given.", "doses": [{"dose": "Cu(dmap)2", "gases_given_off_less_taken_up": {"Cu(dmap)2(g)": -0.29}, "left_after_its_purge": {"O*": 11, "Cu*": 5.5, "Al(N(CH3)2)3*": 1.7, "dmap*": 0.71}, "change_in_solids": {"Cu(s)": 0.29}}, {"dose": "Al(N(CH3)2)3", "gases_given_off_less_taken_up": {"Cu(dmap)2(g)": 0.07}, "left_after_its_purge": {"O*": 11, "Cu*": 5.5, "Al(N(CH3)2)3*": 1.7, "dmap*": 0.57}, "change_in_solids": {"Cu(s)": -0.07}}, {"dose": "H2", "gases_given_off_less_taken_up": {"Hdmap(g)": 0.32, "H2(g)": -0.16, "Cu(dmap)2(g)": 0.062}, "left_after_its_purge": {"O*": 11, "Cu*": 5.5, "Al(N(CH3)2)3*": 1.7, "dmap*": 0.13}, "change_in_solids": {"Cu(s)": -0.062}}]}, "simulated_window_up_to_400_°C": {"rev-vdW-DF2": "none", "r²SCAN+rVV10": "none", "optB88-vdW": "none", "RPBE": "none", "agreement": "No functional has one.", "rev-vdW-DF2, if every adsorbate crowds every other": "none", "self-limited growth, without the window's other conditions": {"rev-vdW-DF2": "125 °C", "r²SCAN+rVV10": "none", "optB88-vdW": "none", "RPBE": "none"}}}